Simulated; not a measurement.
{"fragment": "SiH3SiHSiH3", "formula": "Si3H7", "face": "NiSi(111)", "about": "Part of a network of reactions for the thermal atomic layer deposition of NiSi on itself. The slab was cut from the crystal at rev-vdW-DF2's lattice (a = 5.156, b = 3.364, c = 5.600 Å), and is 8.2 Å thick, with its lowest 57% of atoms held and Ni and Si outermost. In rev-vdW-DF2 it had the lowest surface energy, by only 1 to 3%, of 39 endings of 9 low-index faces that aren't polar, each in its smallest cell, at chemical potentials midway between those of the film's equilibria with its two neighbouring solids. In rev-vdW-DF2's tests of this slab with Cl, CO and an adatom, a finer k-mesh than the energies' moved an energy of adsorption by up to 0.01 eV (0.8%), a wider cell (where the site was the same) by 0.009 eV (0.7%), and more held layers by 0.03 eV (2.3%), where the percentages are of those energies' mean size.", "method": "Plane-wave PAW DFT. rev-vdW-DF2 made the structures and vibrations, from starts that learned potentials proposed, and r²SCAN+rVV10, optB88-vdW and RPBE are single points on those structures. optB88-vdW is close kin to rev-vdW-DF2, so their agreement shows little, and RPBE has no dispersion, so it binds large fragments too weakly. A star marks what is adsorbed. Each fragment is alone in its cell on a clean face, where a film that grows is crowded and rough. Energies are electronic, with no zero-point energy unless they say so. The slab is Ni42Si48, with its lowest 51 atoms held, in a cell of 1.16 nm² by 27.5 Å, with a dipole correction. Its k-mesh is 2×2 shifted for structures and 3×3 shifted for energies, which are extrapolated from a Gaussian smearing of 0.2 eV. Each energy had a search for lower electronic states. rev-vdW-DF2's also tested for a magnet, and the other methods have spin only where it found one. Free molecules and solids were relaxed in rev-vdW-DF2 too, in cells and meshes of their own, and each method has one cutoff for them and the slab. Atoms count as bonded within 1.22 times the sum of their covalent radii plus 0.1 Å, and hollows of different stacking aren't told apart. Wavenumbers are with the slab held still, so by the reduced mass the stretch of a bond to one of its atoms is too low, by up to about half where that atom is much the lighter.", "search": "The learned potential PET-MAD relaxed 112 starts, which were made by docking it at random sites. It then tried 64 changes to the lowest. Another learned potential relaxed 144 more starts. DFT relaxed 5 of the proposed structures.", "known_errors": ["Against 9 binding energies of H, O and small molecules on Ru, Rh and Ir, derived from measurements, the mean absolute error was 0.33 eV (29% of the mean size) in rev-vdW-DF2, 0.49 (43%) in r²SCAN+rVV10, 0.33 (29%) in optB88-vdW and 0.29 (25%) in RPBE. In rev-vdW-DF2, all of them were too strong. RPBE's error is mostly that of NH₃ and two alkanes, which it binds too weakly or not at all. In rev-vdW-DF2, 7 differences between them of over 0.2 eV (0.61 on average) were 25% off, and 100% had the right sign. So rev-vdW-DF2 missed our pass mark (0.2 eV and 25%, with differences under 50% off and 85% right in sign). Trends between faces are barely tested. No measured case had a halogen, a precursor or a large ligand, or was on Mo or a compound.", "A random 75 early fragments were searched again, about three times as hard and from another seed. In rev-vdW-DF2 that found a state over 0.1 eV lower (3% of a mean formation energy) in 6 of them, by at most 0.8 eV. The larger ones among them had had about 50 to 65 starts on PET-MAD, where later ones have 112."], "first_starts_that_became_something_else_on_PET-MAD": {"SiH3SiSiH3* + H*": 3, "SiH3SiHSiH2* + H*": 2, "SiH3Si* + SiH3* + H*": 1, "SiH3SiH* + SiH3*": 1}, "formation_energy_eV": {"reaction": "3 SiH4(g) → SiH3SiHSiH3* + 2.5 H2(g)", "rev-vdW-DF2": -1.17, "r²SCAN+rVV10": -1.23, "optB88-vdW": -1.2, "RPBE": -0.31, "range": "0.92 eV, 94% of their mean size (0.06 eV without RPBE)", "signs": "agree"}, "in_rev-vdW-DF2": {"bonded": "Si to 1 Si", "bonds_to_the_slab_Å": {"Si5–Si(s)": [2.35]}, "own_bonds_Å": {"Si1–H2": 1.5, "Si1–H3": 1.49, "Si1–H4": 1.5, "Si1–Si5": 2.35, "Si5–H6": 1.5, "Si5–Si7": 2.35, "Si7–H8": 1.5, "Si7–H9": 1.49, "Si7–H10": 1.5}, "bader_charge_e": 0.04, "bader_charges_e": {"Si1": 1.95, "Si5": 0.65, "Si7": 1.96}, "work_function_eV": {"clean": 4.92, "with_it": 4.8}, "largest_move_of_a_slab_atom_Å": 0.08, "wavenumbers_cm-1": "37 45 49 89 95 117 128 138 253 381 417 431 475 494 531 621 665 822 849 900 906 908 912 2089 2119 2124 2138 2142 2148 2152", "poses_and_their_eV_above_it_on_the_structures_mesh": [["Si to 1 Si", 0.0], ["Si to 1 Ni and 1 Si; H to 1 Ni", 0.03], ["Si to 1 Si; H to 1 Ni", 0.18], ["Si to 1 Ni and 1 Si; H to 1 Ni", 0.25]], "structure_Å": "Si1 0.00 0.00 3.22; H2 -0.46 -0.13 4.64; H3 1.19 0.90 3.19; H4 -1.10 0.62 2.41; Si5 0.54 -2.12 2.36; H6 -0.59 -3.06 2.64; Si7 2.53 -2.98 3.28; H8 3.70 -2.36 2.57; H9 2.59 -4.46 3.10; H10 2.63 -2.66 4.74; Si(s) 0.90 -1.99 0.03"}, "run_times": ["a search for a fragment's poses with the learned potential PET-MAD (100 atoms): 498 s on 16 vCPUs (AMD EPYC).", "relaxations with a learned potential, and not DFT (100 atoms): 14 s on one shared H100.", "rev-vdW-DF2 relaxation of a slab, 6 runs (90 to 100 atoms): 40 to 461 s each on 16 vCPUs (AMD EPYC).", "rev-vdW-DF2 single point on a slab, with a search for lower electronic states, 4 runs (90 to 100 atoms): 25 to 384 s each on 16 vCPUs (AMD EPYC).", "r²SCAN+rVV10 single point on a slab, with a search for lower electronic states, 2 runs (90 to 100 atoms): 171 to 227 s each on 16 vCPUs (AMD EPYC).", "optB88-vdW single point on a slab, with a search for lower electronic states, 2 runs (90 to 100 atoms): 38 to 76 s each on 16 vCPUs (AMD EPYC).", "RPBE single point on a slab, with a search for lower electronic states, 2 runs (90 to 100 atoms): 40 to 57 s each on 16 vCPUs (AMD EPYC).", "rev-vdW-DF2 force constants of an adsorbate by finite differences in the DFT code, 2 runs (100 atoms): 573 to 583 s each on 16 vCPUs (AMD EPYC)."]}